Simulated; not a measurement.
{"what": "The passage of one W atom through monolayer 1T-PtS₂ with one S vacancy in the upper face.", "series": ["Metals through monolayer 1T-PtS₂ with one S vacancy in the upper face (the metal changes)", "W through openings in monolayer 1T-PtS₂ (the opening changes)", "W through sheets with one chalcogen vacancy in the upper face (the sheet changes)"], "method": "Plane-wave PAW DFT in our DFT code, with a smooth cutoff about 570 eV, Gaussian smearing of 0.01 eV, a dipole correction and a search for lower electronic states at each minimum and top. Structures, and every value that names no other method, are from r²SCAN+rVV10 on Γ alone, at its own lattice constant. The values of HSE06+rVV10, rev-vdW-DF2, RPBE are single points at those structures, and not their own minima or saddles. HSE06's rVV10 has our DFT code's own fitted damping. RPBE has no dispersion. Each value under energies includes the change that r²SCAN+rVV10 gave on a Γ-centred 3×3 k-mesh. The periodic cell is neutral, with one guest, and the sheet free-standing, with no substrate, metal film or field. Energies are static, with no zero-point or thermal terms, and with collinear spin and no spin–orbit coupling.", "search": "The learned potential PET-MAD-S 1.6 proposed the structures: it dropped the atom on up to ten spots of each face (or of one, where they're alike) and put it at 16 random places in the sheet, all within 2.6 Å of the defect's middle, and relaxed 14 ways through, of which 1 had its minima relaxed in DFT. The minima and tops given here were then relaxed in r²SCAN+rVV10, with every atom free and the cell fixed, the tops by a climbing elastic band. The atom was also dropped into the widest channel, and straight over the potential's best landing, in r²SCAN+rVV10 itself. The path is the lowest over all those hops, which may be joined through copies by symmetry. Hops that looked far lower than the highest weren't climbed. No search was made for a path on which one of the sheet's atoms goes on in the guest's place, so a lower route may exist.", "lab_check": "The barriers are unchecked, as we found no measured one for a metal's passage through a known opening. Against related measurements, mostly on supported sheets or bulk crystals, r²SCAN+rVV10 missed two of our marks. Taking a top under the free atom's energy plus 0.3 eV as passable, it gave 4 of 5 reported outcomes (3 of them inferred with DFT's help), but not the only one that was blocked, Au at bilayer silica. For K on graphene it gave a binding 46% (0.46 eV) stronger, and a height just over 7% lower, than those on graphite, against marks of 25% and 7%. It met our marks on 6 bond lengths in graphene's holes (1.2% off on average; 4 are EXAFS fits of N-doped carbon powders) and on adatoms' sites and magnetism (5 of 6 right, but not Co's site).", "known_errors": "The search can miss a lower path or minimum. A second one, with other random starts and twice the effort, moved 5 of 58 random cases' barriers by over 0.1 eV: one down by 0.4 eV (53%), and four up by 8 to 14%. Another learned potential led DFT to a barrier over 0.1 eV lower in 2 of 27 (by 4 to 5%), and to such a deeper minimum in 1 of 28 (by 7% of its binding). Cells about twice as large moved 10 barriers by 0.05 eV on average (1.5% of their mean, but 45% of the smallest), and their binding energies by up to 7%, though the cases that depend most on the k-mesh weren't among them. In 4 cases VASP, on the same structures, differed by up to 0.02 eV in the barrier (at most 8%) and up to 0.13 eV in the binding energy (29% of that one).", "definitions": "A minimum counts if the guest has pulled none of the sheet's atoms from its place and lies within 3.4 Å of the defect's axis, or else only where no other was found. A landing is the lowest such one that an atom dropped from that side relaxed into, which can lie within the sheet, or at which the proposed paths stopped at over 1.8 Å from the middle on that side, if the way from there has the same top. A barrier is the path's top over that landing, so it leaves out the energy to get away again afterwards. The binding energy is the free atom's and the empty sheet's, less that of the deepest minimum that counts, which needn't lie on the path. A height is over the sheet's middle plane, as that lies about the atom. The solid metal is bcc W.", "empty_sheet": {"cell": "Pt16S31", "unstrained_lattice_constant_A": 3.524, "faces_are_alike": false, "widest_straight_channel_radius_to_the_nuclei_A": 1.98, "cell_moment_muB": {"r²SCAN+rVV10": 0.0, "HSE06+rVV10": 0.0, "rev-vdW-DF2": 0.0, "RPBE": 0.0}, "highest_filled_and_lowest_empty_level_from_the_upper_vacuum_eV": {"r²SCAN+rVV10": [-6.29, -5.02], "HSE06+rVV10": [-6.51, -4.86]}, "about": "This is the lowest form that was found from starts near the plain cut. One whose atoms have hopped to other sites could be lower.", "largest_move_as_the_opening_relaxed_A": 0.09}, "free_atom_moment_muB": {"r²SCAN+rVV10": 6.0, "HSE06+rVV10": 6.0, "rev-vdW-DF2": 6.0, "RPBE": 6.0}, "outcome": "A trap lies on the path, out of which the atom has to climb about 5.2 eV in r²SCAN+rVV10, more than the barrier from above. On the way from below the atom meets a trap, out of which it has to climb about 3.7 eV in r²SCAN+rVV10, more than the barrier from that side. In r²SCAN+rVV10 the cell's moment is 2 μB at the upper landing and 4 at the top, so the barrier assumes that the spin changes freely on the way. In its deepest minimum the guest has taken the site of one Pt, which it has pushed 2.0 Å away. That minimum still counts, as that atom keeps at least half of its bonds.", "energies": {"barrier_from_above_eV": {"r²SCAN+rVV10": 2.66, "HSE06+rVV10": 2.72, "rev-vdW-DF2": 2.63, "RPBE": 2.24}, "barrier_from_below_eV": {"r²SCAN+rVV10": 0.4, "HSE06+rVV10": 0.34, "rev-vdW-DF2": 0.56, "RPBE": 0.38}, "binding_energy_eV": {"r²SCAN+rVV10": 5.83, "HSE06+rVV10": 5.8, "rev-vdW-DF2": 6.23, "RPBE": 5.19}, "top_over_the_free_atom_eV": {"r²SCAN+rVV10": -2.44, "HSE06+rVV10": -2.47, "rev-vdW-DF2": -2.53, "RPBE": -1.71}, "top_over_the_deepest_minimum_eV": {"r²SCAN+rVV10": 3.38, "HSE06+rVV10": 3.33, "rev-vdW-DF2": 3.7, "RPBE": 3.47}, "deepest_minimum_over_the_solid_metal_eV": {"r²SCAN+rVV10": 2.53}, "top_over_the_solid_metal_eV": {"r²SCAN+rVV10": 5.92}}, "agreement": {"barrier_from_above": "The 4 functionals span 0.48 eV (18% of r²SCAN+rVV10's value), and agree on the sign.", "binding_energy": "The 4 functionals span 1.04 eV (18% of r²SCAN+rVV10's value), and agree on the sign.", "top_over_the_free_atom": "The 4 functionals span 0.82 eV (34% of r²SCAN+rVV10's value), and agree on the sign."}, "landing_from_above": {"height_A": 1.28, "nearest_neighbours_A": {"Pt": [2.45, 2.45, 2.46]}, "guest_hirshfeld_moment_muB": 1.89, "guest_bader_charge_e": 1.09, "largest_move_of_a_sheet_atom_A": 0.18, "cell_moment_muB": {"r²SCAN+rVV10": 2.0, "HSE06+rVV10": 2.0, "rev-vdW-DF2": 2.0, "RPBE": 2.0}, "highest_filled_and_lowest_empty_level_from_the_upper_vacuum_eV": {"r²SCAN+rVV10": [-5.64, -5.06], "HSE06+rVV10": [-6.31, -4.68]}}, "landing_from_below": {"height_A": -2.08, "nearest_neighbours_A": {"S": [2.25, 2.25, 2.25], "Pt": [2.85, 2.85, 2.85]}, "guest_hirshfeld_moment_muB": 2.12, "guest_bader_charge_e": 1.19, "largest_move_of_a_sheet_atom_A": 0.27, "cell_moment_muB": {"r²SCAN+rVV10": 6.0, "HSE06+rVV10": 6.0, "rev-vdW-DF2": 6.0, "RPBE": 6.0}, "about_the_moments": "On the finer k-mesh r²SCAN+rVV10 gives the cell 4.22 μB, so these moments, and the splitting of any levels, come partly from the coarser one.", "highest_filled_and_lowest_empty_level_from_the_upper_vacuum_eV": {"r²SCAN+rVV10": [-5.72, -5.25], "HSE06+rVV10": [-5.96, -5.05]}}, "deepest_minimum": {"height_A": 0.22, "nearest_neighbours_A": {"S": [2.39, 2.42, 2.44, 2.77], "Pt": [2.41, 2.88, 2.98]}, "guest_hirshfeld_moment_muB": 1.11, "guest_bader_charge_e": 1.52, "sheet_bonds_opened": ["Pt–S from 2.34 to 2.95 Å", "Pt–S from 2.39 to 3.28 Å", "Pt–S from 2.39 to 3.84 Å"], "largest_move_of_a_sheet_atom_A": 2.01, "cell_moment_muB": {"r²SCAN+rVV10": 2.0, "HSE06+rVV10": 2.0, "rev-vdW-DF2": 2.0, "RPBE": 2.0}, "highest_filled_and_lowest_empty_level_from_the_upper_vacuum_eV": {"r²SCAN+rVV10": [-5.8, -5.28], "HSE06+rVV10": [-6.17, -5.18]}}, "top_of_the_path": {"height_A": -2.72, "nearest_neighbours_A": {"S": [2.31, 2.32], "Pt": [2.99]}, "guest_hirshfeld_moment_muB": 3.73, "guest_bader_charge_e": 0.85, "largest_move_of_a_sheet_atom_A": 0.22, "cell_moment_muB": {"r²SCAN+rVV10": 4.0, "HSE06+rVV10": 4.0, "rev-vdW-DF2": 4.0, "RPBE": 4.0}, "highest_filled_and_lowest_empty_level_from_the_upper_vacuum_eV": {"r²SCAN+rVV10": [-5.58, -5.15], "HSE06+rVV10": [-5.77, -4.97]}, "energy_of_bending_the_sheet_alone_eV": 0.35}, "lower_minimum_with_an_atom_of_the_sheet_out_of_its_place": {"under_the_deepest_that_counts_eV": 1.87, "height_A": -0.24, "from_the_axis_A": 2.1, "nearest_neighbours_A": {"S": [2.34, 2.39, 2.44, 2.48, 2.55], "Pt": [2.48]}, "sheet_bonds_opened": ["Pt–S from 2.34 to 3.43 Å", "Pt–S from 2.39 to 3.42 Å", "Pt–S from 2.40 to 4.89 Å", "Pt–S from 2.34 to 3.32 Å", "Pt–S from 2.39 to 3.50 Å"], "sheet_bonds_made": ["Pt–Pt from 3.43 to 2.56 Å", "Pt–Pt from 3.43 to 2.56 Å"]}, "path": {"about": "From above to below, in r²SCAN+rVV10, without the finer mesh. Energies count from the landing from above, and the images' include the smearing's entropy.", "steps": [{"minimum_eV": 0.0, "height_A": 1.28, "nearest_neighbours_A": {"Pt": [2.45, 2.45, 2.46]}}, {"hop": "climbed", "top_eV": 1.16, "images_height_A": [1.28, 1.24, 1.12, 0.57, 0.22], "images_eV": [0.0, 0.37, 1.16, 0.12, -0.62], "images_cell_moment_muB": [2.0, 2.0, 2.0, 2.0, 2.0]}, {"minimum_eV": -0.62, "height_A": 0.22, "nearest_neighbours_A": {"S": [2.39, 2.42, 2.44, 2.77], "Pt": [2.41, 2.88, 2.98]}}, {"hop": "climbed", "top_eV": -0.06, "images_height_A": [0.22, 0.39, 0.2, -0.0, -0.27], "images_eV": [-0.62, -0.42, -0.06, -0.33, -0.87], "images_cell_moment_muB": [2.0, 2.0, 2.0, 2.0, 0.0]}, {"minimum_eV": -0.87, "height_A": -0.27, "nearest_neighbours_A": {"S": [2.3, 2.33, 2.35, 2.41], "Pt": [2.49, 2.7, 3.02]}}, {"hop": "climbed", "top_eV": -0.4, "images_height_A": [-0.27, -0.15, 0.04, 0.21, 0.13], "images_eV": [-0.87, -0.39, -1.02, -1.24, -1.38], "images_cell_moment_muB": [0, 0, 0, 0, 0]}, {"minimum_eV": -1.38, "height_A": 0.13, "nearest_neighbours_A": {"S": [2.22, 2.28, 2.35], "Pt": [2.38, 2.69, 2.79]}}, {"hop": "climbed", "top_eV": -0.57, "images_height_A": [0.13, 0.21, -0.12, -0.28, -0.24], "images_eV": [-1.38, -1.18, -0.57, -2.43, -2.49], "images_cell_moment_muB": [0.0, 2.0, 2.0, 2.0, 2.0]}, {"minimum_eV": -2.49, "height_A": -0.24, "nearest_neighbours_A": {"S": [2.34, 2.39, 2.44, 2.48, 2.55], "Pt": [2.48]}}, {"hop": "climbed", "top_eV": 2.72, "images_height_A": [-0.24, -0.55, -1.12, -1.81, -2.34, -2.62, -2.72, -2.47, -2.08], "images_eV": [-2.49, -2.4, -1.38, -0.07, 0.89, 2.23, 2.72, 2.53, 2.07], "images_cell_moment_muB": [2.0, 2.0, 2.0, 2.0, 2.0, 4.0, 4.0, 6.0, 6.0]}, {"minimum_eV": 2.07, "height_A": -2.08, "nearest_neighbours_A": {"S": [2.25, 2.25, 2.25], "Pt": [2.85, 2.85, 2.85]}}], "crosses_this_far_from_the_axis_A": 2.6}, "structures": {"about": "Cartesian positions in Å, from r²SCAN+rVV10, of the guest and of 24 of the sheet's atoms about its way.", "cell": [[14.094, 0.0, 0.0], [-7.047, 12.206, 0.0], [0.0, 0.0, 16.0]], "empty": ["Pt -1.71 0.99 -0.07", "S -1.75 -1.01 -1.29", "Pt -3.51 4.05 0.02", "S -1.72 3.00 1.23", "S -3.53 2.04 -1.23", "Pt 0.00 -1.98 -0.07", "S 1.73 -2.99 1.23", "S 0.00 -4.08 -1.23", "Pt 1.71 0.99 -0.07", "S 3.46 -0.01 1.23", "S 1.75 -1.01 -1.29", "Pt 0.00 4.06 -0.02", "S 1.72 3.00 1.23", "S 0.00 2.02 -1.29", "S -1.77 5.08 -1.25", "Pt 3.51 -2.03 -0.02", "S 3.53 2.04 -1.23", "S 1.77 5.08 -1.25", "Pt -5.26 1.01 0.02", "S -3.46 -0.01 1.23", "S -5.28 -1.01 -1.25", "Pt -3.51 -2.03 -0.02", "S -1.73 -2.99 1.23", "S -3.51 -4.07 -1.25"], "landing_from_above": ["W -0.01 0.00 1.27", "Pt -1.80 1.04 -0.03", "S -1.76 -1.02 -1.25", "Pt -3.53 4.08 0.01", "S -1.76 3.04 1.25", "S -3.66 2.11 -1.34", "Pt 0.00 -2.08 -0.03", "S 1.75 -3.05 1.25", "S 0.00 -4.23 -1.34", "Pt 1.81 1.04 -0.02", "S 3.52 0.00 1.25", "S 1.76 -1.01 -1.24", "Pt 0.00 4.07 0.01", "S 1.76 3.05 1.25", "S 0.00 2.03 -1.24", "S -1.76 5.09 -1.24", "Pt 3.53 -2.04 0.01", "S 3.66 2.11 -1.33", "S 1.76 5.09 -1.23", "Pt -5.30 1.02 0.01", "S -3.52 0.00 1.25", "S -5.29 -1.02 -1.24", "Pt -3.53 -2.04 0.00", "S -1.76 -3.05 1.25", "S -3.53 -4.07 -1.24"], "landing_from_below": ["W 0.00 0.00 -2.20", "Pt -1.74 1.00 -0.18", "S -1.81 -1.05 -1.39", "Pt -3.53 4.06 0.02", "S -1.76 2.95 1.19", "S -3.74 2.16 -1.37", "Pt 0.00 -2.01 -0.18", "S 1.67 -3.00 1.19", "S 0.00 -4.31 -1.37", "Pt 1.74 1.00 -0.18", "S 3.43 0.05 1.19", "S 1.81 -1.05 -1.39", "Pt 0.00 4.11 0.05", "S 1.76 2.95 1.19", "S 0.00 2.10 -1.39", "S -1.76 5.12 -1.19", "Pt 3.56 -2.05 0.05", "S 3.74 2.16 -1.37", "S 1.76 5.12 -1.19", "Pt -5.29 1.03 0.02", "S -3.43 0.05 1.19", "S -5.31 -1.03 -1.19", "Pt -3.56 -2.05 0.05", "S -1.67 -3.00 1.19", "S -3.55 -4.08 -1.19"], "deepest_minimum": ["W -1.21 0.71 0.15", "Pt -1.87 1.75 -1.92", "S -1.72 -1.13 -1.28", "Pt -3.54 4.04 0.00", "S -1.68 2.89 1.15", "S -4.00 2.27 -1.58", "Pt 0.00 -2.01 0.04", "S 1.73 -3.02 1.33", "S 0.01 -4.17 -1.17", "Pt 1.65 0.95 0.00", "S 3.39 -0.01 1.32", "S 1.74 -1.06 -1.19", "Pt 0.02 4.06 -0.05", "S 1.70 3.00 1.26", "S 0.37 2.20 -1.58", "S -1.78 5.08 -1.25", "Pt 3.50 -2.05 0.08", "S 3.57 2.01 -1.17", "S 1.81 5.11 -1.21", "Pt -5.26 1.00 0.02", "S -3.28 0.02 1.20", "S -5.27 -1.04 -1.20", "Pt -3.50 -2.06 0.04", "S -1.74 -3.04 1.31", "S -3.52 -4.10 -1.16"], "top_of_the_path": ["W -0.63 0.37 -2.74", "Pt -1.74 0.98 -0.03", "S -1.71 -1.05 -1.25", "Pt -3.52 4.06 -0.01", "S -1.75 3.00 1.21", "S -3.68 2.13 -1.37", "Pt 0.02 -2.03 -0.04", "S 1.75 -3.01 1.25", "S 0.00 -4.12 -1.24", "Pt 1.78 0.98 -0.04", "S 3.49 0.00 1.23", "S 1.74 -1.01 -1.27", "Pt 0.00 4.08 -0.02", "S 1.75 3.01 1.23", "S 0.05 1.98 -1.23", "S -1.77 5.09 -1.25", "Pt 3.53 -2.04 0.00", "S 3.64 2.11 -1.30", "S 1.77 5.10 -1.24", "Pt -5.29 1.02 -0.02", "S -3.49 0.01 1.21", "S -5.30 -1.02 -1.25", "Pt -3.55 -2.04 -0.01", "S -1.75 -3.00 1.25", "S -3.53 -4.09 -1.23"]}, "run_times": ["relaxation with r²SCAN+rVV10 in our DFT code (3 atoms): 8 s on 8 vCPUs (AMD EPYC).", "starting structures, relaxed by the learned potential PET-MAD-S 1.6 (47 atoms): 30 s on 4 vCPUs (AMD EPYC).", "r²SCAN+rVV10 relaxations in our DFT code, with searches for lower electronic states, 27 runs (47 to 48 atoms): 68 to 1,197 s each on 16 vCPUs (AMD EPYC, Intel Xeon).", "a search for resting places and paths, by the learned potential PET-MAD-S 1.6 (48 atoms): 1,334 s on 8 vCPUs (AMD EPYC).", "r²SCAN+rVV10 climbing elastic band in our DFT code, with a search for lower electronic states at its top, 5 runs (48 atoms): 691 to 1,293 s each on 16 vCPUs (AMD EPYC, Intel Xeon).", "single points in our DFT code, with searches for lower electronic states, by r²SCAN+rVV10, rev-vdW-DF2, RPBE, 6 runs (1 to 48 atoms): 76 to 1,332 s each on 16 vCPUs (AMD EPYC).", "HSE06+rVV10 single point in our DFT code, started from r²SCAN+rVV10's, with searches for lower electronic states, 6 runs (1 to 48 atoms): 13 to 60 s each on one H200.", "single points in our DFT code, with searches for lower electronic states, by r²SCAN+rVV10 (47 atoms): 110 s on 16 vCPUs (AMD EPYC).", "r²SCAN+rVV10 relaxation of the solid metal in our DFT code (1 atoms): 15 s on 8 vCPUs (AMD EPYC)."]}